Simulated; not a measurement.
{"formula": "InSiTe", "space_group": "R-3m", "property": "point defect", "of": {"defect": "Si vacancy"}, "method": {"name": "r²SCAN+rVV10 supercell at one k-point, searched from several starting structures in PBEsol, corrected for its size, and set against HSE06's band edges", "program": "VASP 6.6.1, with our DFT code for the band edges and the permittivity, and pydefect 0.10.1 for the correction"}, "notes": ["Charges from +2 to −2 were calculated, in a supercell of 48 atoms whose images lie 10.9 Å apart. There, at one mean-value k-point, away from Γ, VASP relaxed 17 defect structures with PBEsol, and then, with r²SCAN+rVV10, the best at each charge that the defect held. A relaxation stops, often at its first step in the second functional, once it is predicted to gain under 4 meV more in the first or 8 meV in the second, and that gain is counted. One that runs out of steps may have up to 50 meV left. The size correction (after Kumagai and Oba) uses a static permittivity of 9.0 to 12.2 by axis.", "The remaining notes are on the crystal's structure and ground state.", "Without spin–orbit coupling, a narrow gap in r²SCAN+rVV10 of a compound of Sb, Te, Hg or Tl can be too wide as well as too narrow.", "With spin–orbit coupling a gap in r²SCAN+rVV10 is usually too narrow, so it needn't be nearer the real one than the gap without."], "caution": "Some of these results are doubtful; see the notes after them.", "structure": {"cell": {"a": 4.104, "c": 36.788}, "sites": [["In", "6c", 0, 0, 0.2463], ["Si", "6c", 0, 0, 0.1761], ["Te", "6c", 0, 0, 0.3799]], "relaxed_in": "r²SCAN+rVV10", "starting_structure": "a guess, made by putting other elements into a structure that a learned potential had relaxed, and scaling its cell"}, "values": {"host_band_gap_eV": 0.9, "stable_charges": [0, -1, -2], "further_charges_may_be_stable": true, "transition_levels": [{"charges": "0/-1", "above_valence_band_eV": null, "below_conduction_band_eV": null}, {"charges": "-1/-2", "above_valence_band_eV": 0.38, "below_conduction_band_eV": 0.52}], "formation_energy_with_fermi_level_at_valence_band_top_eV": {"0": null, "-1": 1.54, "-2": 1.92}, "formation_energy_with_fermi_level_in_mid_gap_eV": 1.02, "growth_for_these_energies": {"favours_the_defect": "most", "chemical_potentials_from_elements_at_0_K_eV": {"Si": 0.0}, "in_equilibrium_with": ["the phases into which the crystal would decompose, in its place", "elemental Si"]}, "unpaired_electrons": {"-1": 1, "-2": 0}, "capture_of_a_carrier": {"charge_before": -1, "captures": "electron", "zero_phonon_line_eV": 0.52, "relaxation_energy_eV": 0.11, "mean_phonon_energy_meV": 20, "huang_rhys_factor": 5.5, "classical_barrier_to_nonradiative_capture_eV": 0.39, "emission_peak_if_radiative_eV": 0.41, "emission_width_at_300_K_eV": 0.18}}, "ground_state": {"method": "r²SCAN+rVV10", "program": "our DFT code", "energy_above_hull_meV_per_atom": 100, "magnetic_order": "none"}, "notes_on_the_results": {"notes": ["Aligned by the mean electrostatic potential, HSE06's valence-band top lies 0.18 eV below r²SCAN+rVV10's, and its conduction-band bottom 0.12 eV above r²SCAN+rVV10's, whose gap is 0.60 eV with the supercell's settings. These values leave out spin–orbit coupling, which narrows the ground state's gap by 0.11 eV. Unless it is said below, a deep level stays put while those edges move, so its depth changes by that edge's shift.", "The level (0/−1) isn't given: a further hole may well be held like the one before it, but this method can't show how deeply. It isn't known whether the defect can turn positive.", "At a charge of −1, with one unpaired electron and 45% of the atoms' spin on one Te, one In atom nearby moves 2.4 Å, into the empty site, and then has 3 Si at 2.64 to 2.70 Å and 1 Te at 3.03 Å. At a charge of −2, one In atom nearby moves 2.4 Å, into the empty site, and then has 3 Si at 2.64 to 2.71 Å and 1 Te at 3.01 Å.", "These energies put the crystal 100 meV per atom above its competing phases of other formulas, so it is taken as level with them, which narrows the chemical potentials' range or fixes them.", "At a charge of −1 the defect can capture an electron from the conduction-band bottom, which frees 0.52 eV. The atoms then move, by 2.5 amu^½ Å in mass-weighted distance, and give 0.11 eV to phonons, so the emission peaks at 0.41 eV. By the forces that set off that motion, the phonons' mean energy is 20 meV, and so the Huang–Rhys factor is 5.5. That makes the band 0.11 eV wide at half its height in the cold, and 0.18 eV at 300 K. The two states' parabolas cross 0.39 eV up, which is the classical barrier to capture without light. Any error in HSE06's gap passes into these energies. Stiff modes rule the phonons' mean energy, so the Huang–Rhys factor is a lower bound. In our tests in GaN, this method's emission peaks were 0.15 to 0.9 eV too low.", "These further numbers aren't settled. By r²SCAN+rVV10's own states, at +2, +1, 0, −1 and −2, (0/−1) lies 0.12 eV inside the valence band.", "These numbers aren't settled, and are only for information. With the Fermi level at the valence-band top, the formation energy came out at 3.29 eV at a charge of +2 and 1.51 eV or less at 0. A bound isn't a run's energy, but that of the next charge with a weakly bound carrier added.", "With the Fermi level at the valence-band top, the formation energy is 2.02 eV at a charge of +1. By these runs that charge is never stable, and in a larger cell the defect may not keep it.", "No growth is in equilibrium with so unstable a crystal. Its own atoms' chemical potentials are on average 0.10 eV higher than those that are used, and one element's may be many times that, which would shift the formation energies, but not the levels.", "At a charge of −1 and −2 it has in effect become In on Si's site beside a vacancy of In. No barrier to that change was calculated, so a plain vacancy may persist, with other levels. Only the nearest neighbours are listed, so longer bonds may be left out.", "The remaining notes are on the crystal's structure and ground state.", "The crystal's relaxation moved far from the starting structure."], "on_the_method": {"known_error": "This sort of defect wasn't checked systematically, but donors' levels deeper than 0.1 eV were 0.4 eV from measured ones on average, and anion vacancies' 0.6 eV; formation energies were 0.5 eV off for Schottky and Frenkel pairs, nearly all in halides, and a like calculation of neutral oxygen vacancies was 0.8 eV off."}}, "run_times": {"this_property": ["Our DFT code, r²SCAN single point, 2 runs (6 atoms): 5 s (256 k-points) and 7 s (64 k-points) on 4 vCPUs (AMD EPYC).", "Our DFT code, r²SCAN single point with band energies, 2 runs (6 atoms, 128 k-points): 5 s (bands at 3 k-points) and 8 s (bands at 89 k-points) on 4 vCPUs (AMD EPYC).", "Our DFT code, HSE06 single point with band energies (6 atoms, 100 k-points, bands at 1 k-point): 41 s on 16 vCPUs (AMD EPYC).", "Our DFT code, r²SCAN single point with band energies (6 atoms, 98 k-points, bands at 4 k-points): 6 s on 4 vCPUs (AMD EPYC).", "Our DFT code, r²SCAN DFPT Γ-point phonons, permittivity and Born charges with their ground state (6 atoms, 256 k-points, further k-points of its own for the field's response): 70 s on 16 vCPUs (AMD EPYC).", "pydefect, finite-size charge corrections, 18 runs: 2 to 4 s each on 4 vCPUs, summing to 51 s.", "Its runs, timed or not, include those on the perfect crystal, and any on an element, but not those behind its hull of competing phases."]}}